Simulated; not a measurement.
{"step": "Ta(HBr)NBr4* → TaNBr4* + HBr*", "face": "ε-TaN(10-11)", "about": "Part of a network of reactions for the thermal atomic layer deposition of TaN on itself. The slab was cut from the crystal at rev-vdW-DF2's lattice (a = 5.210, c = 2.913 Å), and is 9.2 Å thick, with its lowest 58% of atoms held and N outermost. In rev-vdW-DF2 it had the lowest surface energy of 12 endings with the film's own formula, of 4 low-index faces that aren't polar, each in its smallest cell. In rev-vdW-DF2's tests of this slab with Cl, CO and an adatom, a finer k-mesh than the energies' moved an energy of adsorption by up to 0.02 eV (0.7%), a wider cell (where the site was the same) by 0.006 eV (0.3%), and more held layers by 0.03 eV (1.1%), where the percentages are of those energies' mean size. Vibrations are taken on a rigid slab, so by the reduced mass the stretch of a bond to one of its N, other than H's, can be a quarter or more too low. The film is taken to be this form of the crystal, though it may grow in another, or be amorphous.", "method": "Plane-wave PAW DFT in our DFT code. rev-vdW-DF2 made the structures and vibrations, from starts that learned potentials proposed, and r²SCAN+rVV10, optB88-vdW and RPBE are single points on those structures. optB88-vdW is close kin to rev-vdW-DF2, so their agreement shows little, and RPBE has no dispersion, so it binds large fragments too weakly. A star marks what is adsorbed. Each fragment is alone in its cell on a clean face, where a film that grows is crowded and rough. Energies are electronic, with no zero-point energy unless they say so. The slab is Ta48N48, with its lowest 56 atoms held, in a cell of 1.12 nm² by 27.5 Å, with a dipole correction. Its k-mesh is 2×2 shifted for structures and 3×3 shifted for energies, which are extrapolated from a Gaussian smearing of 0.2 eV. Each energy had a search for lower electronic states. rev-vdW-DF2's also tested for a magnet, and the other methods have spin only where it found one. Wavenumbers are with the slab held still, so by the reduced mass the stretch of a bond to one of its atoms is too low, by up to about half where that atom is much the lighter. Reactants and products are each at their lowest found, and apart, from runs that aren't among those timed here. Atoms count as bonded within 1.22 times the sum of their covalent radii plus 0.1 Å, and hollows of different stacking aren't told apart.", "search": "The learned potential PET-MAD began 18 scans and 40 guesses with the bonds half made, and refined the lowest, which it also tried at 24 other places. Another learned potential climbed from 32 copies of the lowest tops. DFT tried 5 of the lowest paths, and a lower one may exist. Moves between sites and conformers are taken to be faster than the step. One calculator jumped between all these structures, which is the likely cause of any warning on its trajectory's energy.", "known_errors": ["Against 15 barriers of small molecules on Ru, Rh, Ir and NiAl, derived from measurements (three are those of functionals that match molecular beams, one of them RPBE), the mean absolute error was 0.41 eV (46% of the mean size) in rev-vdW-DF2, 0.50 (55%) in r²SCAN+rVV10, 0.35 (39%) in optB88-vdW and 0.16 (18%) in RPBE. On average rev-vdW-DF2 put the 7 from the gas 0.56 eV (77%) too low, the 5 splittings on the surface 0.29 eV (31%) too low and the 3 recombinations 0.28 eV (22%) too high. In rev-vdW-DF2, 29 differences between them of over 0.2 eV (0.87 on average) were 58% off, and 86% had the right sign. So rev-vdW-DF2 missed our pass mark (0.2 eV and 25%, with differences under 50% off and 85% right in sign). RPBE met it. Trends between faces are barely tested. No measured case had a halogen, a precursor or a large ligand, or was on Mo or a silicide.", "In all 26 whole reactions that were checked against tabulated enthalpies (of metal halides, carbonyls and RuO₄), all four methods put the way from the gaseous precursor to the film too far uphill, by a mean 1.6 to 1.9 eV a molecule (47% to 57% of the mean size). Their spread doesn't show this error, and how it's shared among the steps is unknown.", "A random 162 steps were searched again on PET-MAD alone, about three times as hard and from another seed. In rev-vdW-DF2 its top was over 0.1 eV lower (about 14% of a typical barrier) in 24, and that much higher in 11. Only 10 of the lower ones were converged saddles that lead to the products, and those were at most 0.5 eV lower.", "As a test of the program alone, VASP made r²SCAN+rVV10 single points on the same structures for 1099 steps of smaller fragments without spin. Its barriers differed from our DFT code's by a mean 0.004 eV (0.6% of their mean size), and by at most 0.03."], "outcome": "The top is a saddle that was converged on DFT's forces, with a negative curvature along its mode. DFT relaxations from its two sides gave the structures before and after it. Those could stop at 0.05 eV/Å, so either may be a shelf and no true minimum.", "top_above_the_reactants_eV": {"rev-vdW-DF2": 0.07, "r²SCAN+rVV10": 0.11, "optB88-vdW": 0.03, "RPBE": -0.11, "range": "0.22 eV, of values near zero (0.08 eV without RPBE)"}, "reaction_energy_eV": {"rev-vdW-DF2": -2.1, "r²SCAN+rVV10": -2.16, "optB88-vdW": -2.04, "RPBE": -1.68, "range": "0.48 eV, 24% of their mean size (0.12 eV without RPBE)", "signs": "agree"}, "rates": {"about": "By transition-state theory, at kT/h over the highest in free energy of the top and the two sides, with no tunnelling, diffusion or count of equivalent paths. Where two fragments meet, a constant is per site, and is to be multiplied by both coverages. The adsorbate's atoms vibrate harmonically on a rigid slab, with imaginary modes and those under 50 cm⁻¹ raised to that, which understates the entropy of what is loosely bound.", "°C": [200, 300, 400], "forward": {"rev-vdW-DF2_zero_point_change_to_the_top_eV": -0.03, "rev-vdW-DF2_prefactor_over_the_top_at_300_°C_per_s": "8.2e+12", "log10_rate_constant_per_s": {"rev-vdW-DF2": [12.4, 12.5, 12.6], "r²SCAN+rVV10": [11.9, 12.2, 12.3], "optB88-vdW": [12.8, 12.8, 12.9], "RPBE": [13.0, 13.1, 13.1], "range": [1.1, 0.9, 0.8], "range_without_RPBE": [0.9, 0.6, 0.6]}}, "backward": {"rev-vdW-DF2_zero_point_change_to_the_top_eV": -0.01, "rev-vdW-DF2_prefactor_over_the_top_at_300_°C_per_s": "2.6e+13", "log10_rate_constant_per_s": {"rev-vdW-DF2": [-9.7, -5.6, -2.7], "r²SCAN+rVV10": [-10.7, -6.5, -3.5], "optB88-vdW": [-8.7, -4.8, -2.0], "RPBE": [-4.6, -1.4, 0.9], "range": [6.1, 5.1, 4.4], "range_without_RPBE": [2.0, 1.7, 1.5]}}}, "in_rev-vdW-DF2": {"apart": {"Ta(HBr)NBr4*": "Ta to 1 Ta; Br to 2 Ta; Br to 1 Ta; N to 2 Ta", "TaNBr4*": "Ta to 1 N and 2 Ta; Br to 1 Ta (×3); N to 2 Ta", "HBr*": "Br to 1 Ta"}, "along_the_path": {"before": {"eV_against_the_top_on_the_structures_mesh": -0.01, "parting_Ta1–Br2_Å": 3.18, "bonded": "Ta to 1 Ta; Br to 1 Ta (×2); N to 3 Ta"}, "top": {"eV_against_the_top_on_the_structures_mesh": 0.0, "parting_Ta1–Br2_Å": 3.63, "bonded": "Ta to 1 Ta; Br to 1 Ta (×2); N to 3 Ta"}, "after": {"eV_against_the_top_on_the_structures_mesh": -0.06, "parting_Ta1–Br2_Å": 4.71, "bonded": "Ta to 2 Ta; Br to 1 Ta (×2); N to 3 Ta"}}, "at_the_top": {"bonds_to_the_slab_Å": {"Ta1–Ta(s)": [3.46], "Br5–Ta(s)": [2.7], "Br6–Ta(s)": [2.78], "N8–Ta(s)": [2.22, 2.26, 2.45]}, "own_bonds_Å": {"Br2–H3": 1.44, "Ta1–Br4": 2.46, "Ta1–Br5": 2.74, "Ta1–Br6": 2.61, "Ta1–Br7": 2.51, "Ta1–N8": 1.85}, "bader_charge_e": -1.45, "bader_charges_e": {"Ta1": 2.09, "Br2": -0.13, "H3": 0.14, "Br4": -0.49, "Br5": -0.55, "Br6": -0.51, "Br7": -0.53, "N8": -1.48}, "work_function_eV": {"clean": 4.28, "with_it": 4.42}, "d_band_centre_of_the_bonded_atoms_when_clean_eV": 0.9, "largest_move_of_a_slab_atom_Å": 0.17, "wavenumbers_cm-1": "45i 9i 14 22 28 37 42 68 74 80 87 106 116 122 128 148 162 181 203 221 264 374 793 2490", "structure_Å": "Ta1 0.00 0.00 2.28; Br2 0.10 -0.90 5.80; H3 -1.33 -0.97 5.68; Br4 2.35 0.04 3.01; Br5 -0.15 -2.73 2.16; Br6 -0.32 2.59 2.24; Br7 -2.36 -0.16 3.11; N8 0.15 0.08 0.44; Ta(s) 0.24 2.12 -0.44; Ta(s) 0.35 -3.12 -0.46; Ta(s) 1.56 -0.51 -1.23; Ta(s) -1.85 -0.47 -0.85"}}, "notes": ["In RPBE the top lies below the reactants or the products, so the barrier is only the rise to the higher of those."], "run_times": ["a search for a fragment's poses with the learned potential PET-MAD (104 atoms): 1,466 s on 16 vCPUs (Intel Xeon).", "a search for a step's saddles with the learned potential PET-MAD (104 atoms): 1,410 s on 16 vCPUs (AMD EPYC).", "rev-vdW-DF2 search for a saddle and its ends in our DFT code, with the learned potential PET-MAD choosing the steps, 2 runs (104 atoms): 1,044 to 6,288 s each on 16 vCPUs (AMD EPYC).", "rev-vdW-DF2 relaxation of a slab in our DFT code (96 atoms): 72 s on 16 vCPUs (AMD EPYC).", "rev-vdW-DF2 single point on a slab in our DFT code, with a search for lower electronic states, 3 runs (96 to 104 atoms): 88 to 1,037 s each on 16 vCPUs (AMD EPYC, Intel Xeon).", "r²SCAN+rVV10 single point on a slab in our DFT code, with a search for lower electronic states, 2 runs (96 to 104 atoms): 280 to 382 s each on 16 vCPUs (AMD EPYC, Intel Xeon).", "optB88-vdW single point on a slab in our DFT code, with a search for lower electronic states, 2 runs (96 to 104 atoms): 106 to 127 s each on 16 vCPUs (AMD EPYC, Intel Xeon).", "RPBE single point on a slab in our DFT code, with a search for lower electronic states, 2 runs (96 to 104 atoms): 96 to 103 s each on 16 vCPUs (AMD EPYC, Intel Xeon).", "searches for saddles and their ends with a learned potential, and not DFT (104 atoms): 47 s on one shared H100.", "rev-vdW-DF2 force constants of an adsorbate by finite differences in our DFT code, 2 runs (104 atoms): 745 to 1,341 s each on 16 vCPUs (Intel Xeon)."]}